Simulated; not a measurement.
{"formula": "Y2SnSe4", "space_group": "Fd-3m", "property": "spin–orbit splittings at the band edges", "method": {"name": "r²SCAN with spin–orbit coupling", "program": "dft", "known_error": "In our tests on 11 semiconductors with no atom heavier than tellurium, r²SCAN's split-off energies were typically 5% under the measured ones (in Carrier and Wei, arXiv:cond-mat/0403409), while its gaps are usually too narrow, and its spin splittings have had only one test against measurement (Sakano et al., arXiv:1205.3005)."}, "notes": ["The bands, and so the gap, were made self-consistent with spin–orbit coupling, with no atom moved.", "The crystal has an inversion, which with time reversal keeps every level twofold, so no band's spins are split.", "The remaining notes are on the crystal's structure and ground state.", "The gap in r²SCAN+rVV10 is typically 20 to 30% too narrow, by our tests."], "structure": {"origin_choice": 2, "cell": {"a": 11.976}, "sites": [["Y", "16c", 0, 0, 0], ["Sn", "8b", 0.375, 0.375, 0.375], ["Se", "32e", 0.2386, 0.2386, 0.2386]], "relaxed_in": "r²SCAN+rVV10", "starting_structure": "a calculated one from the Open Quantum Materials Database"}, "values": {"r²SCAN_gap_without_the_coupling_eV": 1.4, "r²SCAN_gap_with_the_coupling_eV": 1.36, "valence_top_at": "W", "conduction_bottom_at": "Γ", "valence_spin_splitting_meV": 0, "valence_spin_splitting_coefficient_α_eV_Å": 0, "conduction_spin_splitting_meV": 0, "conduction_spin_splitting_coefficient_α_eV_Å": 0}, "ground_state": {"method": "r²SCAN+rVV10", "program": "dft", "energy_above_hull_meV_per_atom": 84, "magnetic_order": "none"}, "notes_on_the_results": {"notes": ["Without the coupling, neither edge is a threefold level that lies clear of the other bands, so no split-off energy is given."]}, "run_times": {"this_property": ["r²SCAN single point, 2 runs (14 atoms): 7 s (3×3×3 k-mesh) and 10 s (5×5×5 k-mesh) on 4 vCPUs (AMD EPYC).", "r²SCAN single point with band energies, 4 runs (14 atoms, 3×3×3 k-mesh): from 11 s (bands at 10 k-points) to 17 s (bands at 14 k-points) on 4 vCPUs (Intel Xeon), summing to 53 s.", "r²SCAN+SOC single point with band energies (14 atoms, 3×3×3 k-mesh, with a search for the band edges over many further k-points): 10 s on 16 vCPUs (AMD EPYC).", "Together these used 7.3 vCPU-minutes."]}}